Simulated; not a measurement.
{"formula": "PdSe2", "space_group": "C2/c", "property": "elastic stiffness", "method": {"name": "r²SCAN, from the stresses under strains of about 1% with the atoms relaxed, at 0 K", "program": "dft", "known_error": "In our tests of r²SCAN on semiconductors and insulators without moments, the bulk modulus was typically 6% from the measured one (167 crystals), and the shear modulus 4%, mostly too high (57)."}, "notes": ["The constants are the independent ones, in Voigt's notation, with x along a and y in the plane of a and b.", "The first three moduli are a polycrystal's, as Hill's means of Reuss's and Voigt's bounds, and they give the sound speeds and the Debye temperature. The hydrostatic bulk modulus is a single crystal's, in the limit of zero pressure. The minimum conductivity is Cahill's estimate of what vibrations alone would carry in the same solid fully disordered, at high temperature, and isn't the crystal's.", "An elastically stable crystal can still have unstable vibrations."], "caution": "The crystal's structure or ground state is in some doubt; see the notes after the results.", "values": {"bulk_modulus_GPa": 53.6, "shear_modulus_GPa": 31.5, "young_modulus_GPa": 78.9, "poisson_ratio": 0.25, "elastically_stable": true, "elastic_constants_GPa": {"C11": 111, "C12": 47.3, "C13": 26.8, "C22": 55.9, "C23": 24.9, "C33": 162, "C44": 29.4, "C55": 30.5, "C66": 40.6, "C15": 2.2, "C25": 6.6, "C35": -2.6, "C46": 3.1}, "density_g_per_cm3": 6.96, "hydrostatic_bulk_modulus_GPa": 48.8, "bulk_modulus_bounds_GPa": [48.8, 58.5], "shear_modulus_bounds_GPa": [27.5, 35.4], "universal_anisotropy_index": 1.6, "bulk_over_shear_modulus": 1.71, "young_moduli_along_x_y_z_GPa": [70.0, 33.3, 149], "linear_compressibilities_along_x_y_z_per_TPa": [1.75, 15.2, 3.5], "longitudinal_sound_speed_km_per_s": 3.7, "transverse_sound_speed_km_per_s": 2.13, "mean_sound_speed_km_per_s": 2.36, "debye_temperature_K": 255, "minimum_lattice_thermal_conductivity_W_per_m_K": 0.58}, "measured": ["Measured on PdSe2 (distorted pyrite-type orthorhombic, Pbca): density 6.77 g/cm³."], "structure": {"cell": {"a": 10.95, "b": 4.184, "c": 6.712, "beta": 124.91}, "sites": [["Pd", "4c", 0.25, 0.25, 0], ["Se", "8f", 0.109, 0.1623, 0.556]], "relaxed_in": "r²SCAN", "starting_structure": "a calculated one from the Open Quantum Materials Database"}, "ground_state": {"method": "r²SCAN", "program": "dft", "energy_above_hull_meV_per_atom": 0, "magnetic_order": "none"}, "notes_on_the_results": {"notes": ["The remaining notes are on the crystal's structure and ground state.", "In r²SCAN, a gap as narrow as this crystal's is often half the real one, or less."]}, "run_times": {"this_property": ["r²SCAN relaxation in a fixed cell for the elastic constants, 8 runs (6 atoms, 16×16×16 k-mesh): from 89 s (3 steps) to 4.7 min (4 steps) on 16 vCPUs (AMD EPYC), summing to 24 min."]}}